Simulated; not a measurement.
{"formula": "HfNb3Mn8", "space_group": "Cm", "property": "Bader charges", "method": {"name": "r²SCAN, with Bader's analysis of the density", "program": "our DFT code", "known_error": "In our tests on over 100 crystals, our DFT code's and VASP's mean charges of an element differed by 0.01 e in the median, and by about 0.3 e at most, in perchlorates, where our DFT code's match a calculation with all the electrons."}, "notes": ["Sites are numbered by element in the order of the structure's list, and are given only where an element's atoms differ by 0.05 e or more.", "A Bader charge is not an oxidation state: in a salt it's usually smaller, and in an alloy it also counts how the atoms share the space.", "Our own script averages the atoms' charges, and gives any maximum of the density on a bond between two like atoms of a non-metal or metalloid to those atoms.", "Electrons between the atoms, as in an electride, count as an atom's unless the density has a maximum there.", "The values leave out spin–orbit coupling.", "The remaining notes are on the crystal's structure and ground state.", "A non-collinear magnetic order, of which none was calculated, may be lower.", "r²SCAN can give a metal moments that are too large, or that the real one lacks, and can choose the wrong order.", "r²SCAN's large moments on Mn made several metals' volumes over 5% too large in our tests."], "caution": "The crystal's structure or ground state is in some doubt; see the notes after the results.", "values": {"mean_charges_e": {"Hf": 1.27, "Nb": 0.56, "Mn": -0.37}, "charges_of_unlike_sites_e": {"Nb1": 0.55, "Nb2": 0.52, "Nb3": 0.61, "Mn1": -0.37, "Mn2": -0.48, "Mn3": -0.36, "Mn4": -0.34, "Mn5": -0.34, "Mn6": -0.37}, "mean_basin_volumes_Å3": {"Hf": 14.8, "Nb": 16.8, "Mn": 14.3}}, "structure": {"cell": {"a": 8.659, "b": 5.125, "c": 8.097, "beta": 90.17}, "sites": [["Hf", "2a", 0, 0, 0], ["Nb", "2a", 0.006, 0, 0.3686], ["Nb", "2a", 0.317, 0, 0.8581], ["Nb", "2a", 0.3196, 0, 0.503], ["Mn", "2a", 0.4869, 0, 0.1886], ["Mn", "2a", 0.6578, 0, 0.9329], ["Mn", "2a", 0.6624, 0, 0.4333], ["Mn", "2a", 0.832, 0, 0.6819], ["Mn", "4b", 0.071, 0.2477, 0.6812], ["Mn", "4b", 0.2496, 0.2472, 0.1827]], "relaxed_in": "r²SCAN", "starting_structure": "a calculated one from the Alexandria database"}, "ground_state": {"method": "r²SCAN", "program": "our DFT code", "energy_above_hull_meV_per_atom": 0, "magnetic_order": "antiferromagnetic"}, "notes_on_the_results": {"notes": ["The remaining notes are on the crystal's structure and ground state.", "The crystal's relaxation began in space group P3m1 with 12 atoms in the primitive cell, and didn't keep that symmetry.", "Against the structure on which the magnetic orders were first compared, the lowest one's relaxation strains the crystal by up to 2.2% and shifts atoms by up to 0.14 Å."]}, "run_times": {"this_property": ["Our DFT code, r²SCAN single point with Bader charges (24 atoms, 240 k-points, spin-polarised): 3.6 min on 16 vCPUs (AMD EPYC)."]}}